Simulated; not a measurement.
{"material": "amorphous Sc₂O₃ on InAs", "family": "amorphous insulators on silicon, germanium and other cubic channels", "design": {"channel": "InAs", "host": "Sc", "guest": "Sc", "share": 0.1, "nitrogen": 0}, "what": "one periodic stack of amorphous Sc₂O₃ and InAs(001), with two interfaces", "formula": "In48Sc64As40O108", "method": "A stack is periodic, with two abrupt interfaces on InAs(001), and has no native oxide, interlayer, hydrogen or fixed charge. Both of the channel's faces end in In. The insulator has just enough extra anions to take the electrons of the faces' cut bonds. The insulator was melted and quenched between the faces by the learned potential PET-MAD, with every mass set to 25 u, under restraints that keep the channel whole, its back bonds free of anions, the anions apart and the film unpolarised. Then r²SCAN relaxed it for up to about eight steps at one k-point, with the channel's inner planes held, and lined up the two sides by the potentials at their atoms. The insulator's edges are medians over 6 cells of the glass alone, which PET-MAD quenched and r²SCAN relaxed. They are from PBE0 with 1/ε∞ of exact exchange, in one snapshot of PET-MAD's zero-point and 300 K vibrations. The channel's edges are HSE06's at r²SCAN's lattice, with the valence edge raised as spin–orbit coupling raises r²SCAN's. The code is our DFT code, but for the channel's lattice and spin–orbit shift and the glass's ε∞, which are VASP's.", "check_against_measurements": {"summary": "This method failed its check, against internal photoemission from one group on 12 channels and photoemission from seven groups on silicon. Between channels, a change in the insulator's conduction edge over the channel's valence edge was 0.68 eV off (root mean square), where 0.5 was allowed and predicting no change gives 0.70. A change of insulator was 0.69 eV off for electrons, against 0.64, and 0.87 for holes, against 0.92. Without silica, both were about twice as far off as predicting no change. Against internal photoemission, the conduction edges of insulators other than silica lay 0.5 eV too low on silicon, on average, and 0.5 eV too high on germanium. Barriers for holes were 0.7 eV too high on average, and Al₂O₃'s and HfO₂'s on silicon 0.9 to 2.3 eV too high. Nine of the alloy channels weren't compared, SiGe among them. The channel's gap, which the barrier for electrons subtracts, is unchecked, as are the density, the permittivity and the bonds.", "properties": {}}, "caveats": ["The potential feels no long-range field, and it sets where the ions near the interface end up, and so the interface's dipole. Melting eight pairs again in r²SCAN moved their mean barriers by up to 0.7 eV, and the standard errors leave that out.", "A stack has a gap if r²SCAN gives it over 0.3 eV at its one k-point. The others are averaged in, and the mean is unsound if they are the majority.", "By our own rule, a cell is partly crystallised if its cations' strongest Bragg peak is over half a perfect crystal's. Glassy ones have 0.15 to 0.4 of it, and some lie between.", "The hybrid's gaps of these glasses can miss those of real films by about 2 eV either way. Silica's is 9.9 eV against a measured 8.9 (Afanas'ev and Stesmans, 2000)."], "this_stack": {"electron_barrier_ev": 3.628, "hole_barrier_ev": 1.913, "r2scan_gap_at_one_k_point_ev": 1.235}, "mean_of_all_stacks": {"electron_barrier_ev": 3.276, "hole_barrier_ev": 2.265, "percent_with_a_gap": 100.0}, "partly_crystallised": false, "strongest_bragg_peak_of_the_cations": 0.192, "mean_atom_of_the_channel_faces": {"bonds_to_insulator_anions": 2.062, "bonds_to_insulator_cations": 0.562, "bonds_along_the_face": 0.0, "share_with_under_four_bonds": 0.125}, "largest_force_left_ev_angstrom": 0.36, "quench_ps": 13.8, "structure_from_learned_potential": {"lattice_angstrom": [[12.219, 0.0, 0.0], [0.0, 12.219, 0.0], [0.0, 0.0, 33.286]], "sites_fractional": [["In", 0.034, 0.028, 0.4681], ["In", 0.266, 0.2416, 0.4718], ["In", 0.0258, 0.5118, 0.4554], ["In", 0.2525, 0.7529, 0.4556], ["In", 0.5393, 0.0457, 0.4502], ["In", 0.7409, 0.2472, 0.4637], ["In", 0.5296, 0.519, 0.4615], ["In", 0.7617, 0.7323, 0.4629], ["As", 0.1444, 0.3664, 0.4188], ["As", 0.3743, 0.1337, 0.414], ["As", 0.1281, 0.8896, 0.4151], ["As", 0.3888, 0.6315, 0.4133], ["As", 0.63, 0.377, 0.4127], ["As", 0.8812, 0.1275, 0.4193], ["As", 0.6388, 0.8753, 0.4189], ["As", 0.8883, 0.628, 0.4107], ["In", 0.002, 0.2523, 0.3698], ["In", 0.2531, 0.0034, 0.3665], ["In", 0.0076, 0.7587, 0.3666], ["In", 0.2573, 0.5043, 0.3689], ["In", 0.5048, 0.2574, 0.3664], ["In", 0.7601, 0.0056, 0.3689], ["In", 0.5059, 0.757, 0.3672], ["In", 0.7539, 0.5024, 0.3672], ["As", 0.125, 0.125, 0.3212], ["As", 0.375, 0.375, 0.3212], ["As", 0.125, 0.625, 0.3212], ["As", 0.375, 0.875, 0.3212], ["As", 0.625, 0.125, 0.3212], ["As", 0.875, 0.375, 0.3212], ["As", 0.625, 0.625, 0.3212], ["As", 0.875, 0.875, 0.3212], ["In", 0.0, 0.0, 0.2753], ["In", 0.25, 0.25, 0.2753], ["In", 0.0, 0.5, 0.2753], ["In", 0.25, 0.75, 0.2753], ["In", 0.5, 0.0, 0.2753], ["In", 0.75, 0.25, 0.2753], ["In", 0.5, 0.5, 0.2753], ["In", 0.75, 0.75, 0.2753], ["As", 0.125, 0.375, 0.2294], ["As", 0.375, 0.125, 0.2294], ["As", 0.125, 0.875, 0.2294], ["As", 0.375, 0.625, 0.2294], ["As", 0.625, 0.375, 0.2294], ["As", 0.875, 0.125, 0.2294], ["As", 0.625, 0.875, 0.2294], ["As", 0.875, 0.625, 0.2294], ["In", 0.0, 0.25, 0.1835], ["In", 0.25, 0.0, 0.1835], ["In", 0.0, 0.75, 0.1835], ["In", 0.25, 0.5, 0.1835], ["In", 0.5, 0.25, 0.1835], ["In", 0.75, 0.0, 0.1835], ["In", 0.5, 0.75, 0.1835], ["In", 0.75, 0.5, 0.1835], ["As", 0.125, 0.125, 0.1377], ["As", 0.375, 0.375, 0.1377], ["As", 0.125, 0.625, 0.1377], ["As", 0.375, 0.875, 0.1377], ["As", 0.625, 0.125, 0.1377], ["As", 0.875, 0.375, 0.1377], ["As", 0.625, 0.625, 0.1377], ["As", 0.875, 0.875, 0.1377], ["In", 0.9973, 0.0029, 0.0902], ["In", 0.2553, 0.2488, 0.0905], ["In", 0.0079, 0.4916, 0.0918], ["In", 0.2492, 0.7536, 0.0899], ["In", 0.5014, 0.9982, 0.0912], ["In", 0.7542, 0.2484, 0.0919], ["In", 0.4973, 0.5042, 0.0916], ["In", 0.7399, 0.7595, 0.0914], ["As", 0.1387, 0.3776, 0.0424], ["As", 0.3794, 0.1192, 0.0438], ["As", 0.12, 0.88, 0.0426], ["As", 0.3866, 0.64, 0.0426], ["As", 0.6132, 0.3617, 0.0495], ["As", 0.8848, 0.1329, 0.0384], ["As", 0.6292, 0.8908, 0.0395], ["As", 0.8671, 0.6207, 0.0512], ["In", 0.0539, 0.2171, 0.9951], ["In", 0.2577, 0.9959, 0.9955], ["In", 0.9889, 0.7402, 0.0058], ["In", 0.2411, 0.5354, 0.9989], ["In", 0.4968, 0.2415, 0.9936], ["In", 0.7351, 0.039, 0.9913], ["In", 0.4914, 0.7816, 0.9917], ["In", 0.7579, 0.475, 0.0114], ["O", 0.7696, 0.9366, 0.9445], ["O", 0.4939, 0.3372, 0.6705], ["O", 0.5605, 0.3775, 0.9585], ["Sc", 0.0716, 0.1553, 0.5502], ["O", 0.2291, 0.0375, 0.7354], ["O", 0.983, 0.3806, 0.8563], ["Sc", 0.5321, 0.9428, 0.7838], ["O", 0.9711, 0.0233, 0.9019], ["Sc", 0.2601, 0.6051, 0.5338], ["O", 0.2051, 0.3258, 0.7985], ["O", 0.1199, 0.6956, 0.5588], ["O", 0.7665, 0.794, 0.8816], ["O", 0.3396, 0.1537, 0.8028], ["Sc", 0.8168, 0.1663, 0.664], ["Sc", 0.9482, 0.381, 0.9173], ["Sc", 0.8534, 0.9011, 0.7236], ["O", 0.0247, 0.9199, 0.7519], ["O", 0.6387, 0.2939, 0.8788], ["Sc", 0.8733, 0.4627, 0.6478], ["O", 0.4014, 0.5465, 0.5045], ["O", 0.0793, 0.3175, 0.9447], ["Sc", 0.6314, 0.4348, 0.8443], ["Sc", 0.2901, 0.348, 0.5763], ["O", 0.1322, 0.9971, 0.8216], ["Sc", 0.5986, 0.7035, 0.7709], ["Sc", 0.856, 0.1232, 0.88], ["O", 0.1953, 0.2784, 0.7028], ["O", 0.6127, 0.8225, 0.8173], ["Sc", 0.919, 0.9193, 0.5417], ["O", 0.2778, 0.9597, 0.8877], ["O", 0.1677, 0.1128, 0.9625], ["Sc", 0.8309, 0.2743, 0.5746], ["O", 0.3204, 0.5408, 0.9441], ["O", 0.0023, 0.2976, 0.5687], ["O", 0.6232, 0.6501, 0.7091], ["Sc", 0.6973, 0.3049, 0.9356], ["O", 0.1424, 0.143, 0.4952], ["O", 0.1114, 0.0135, 0.578], ["O", 0.3601, 0.8775, 0.968], ["O", 0.1787, 0.7693, 0.8018], ["Sc", 0.502, 0.2083, 0.7798], ["O", 0.5671, 0.8445, 0.7391], ["O", 0.7963, 0.0428, 0.705], ["Sc", 0.5815, 0.7938, 0.6831], ["O", 0.5765, 0.4493, 0.7462], ["O", 0.4059, 0.7884, 0.678], ["Sc", 0.6865, 0.6155, 0.6129], ["O", 0.3677, 0.5994, 0.5796], ["O", 0.4586, 0.3698, 0.5807], ["O", 0.4098, 0.555, 0.6746], ["O", 0.5447, 0.7716, 0.9284], ["O", 0.647, 0.1791, 0.6619], ["Sc", 0.3401, 0.3703, 0.6922], ["O", 0.8821, 0.1178, 0.6074], ["O", 0.2967, 0.5517, 0.816], ["Sc", 0.1715, 0.4823, 0.7749], ["Sc", 0.3939, 0.8583, 0.9086], ["O", 0.4207, 0.6698, 0.7633], ["O", 0.3839, 0.7175, 0.87], ["O", 0.1171, 0.6429, 0.9822], ["Sc", 0.973, 0.0021, 0.8017], ["O", 0.3719, 0.9032, 0.8019], ["O", 0.6501, 0.4783, 0.64], ["O", 0.5326, 0.0803, 0.8213], ["Sc", 0.4939, 0.5154, 0.5531], ["Sc", 0.1872, 0.848, 0.557], ["O", 0.5614, 0.5859, 0.8173], ["O", 0.0154, 0.3949, 0.6757], ["O", 0.147, 0.6186, 0.8764], ["Sc", 0.6222, 0.3142, 0.6281], ["O", 0.5992, 0.1623, 0.4882], ["O", 0.5835, 0.4113, 0.5118], ["O", 0.3551, 0.2647, 0.5236], ["O", 0.9494, 0.7218, 0.707], ["O", 0.2866, 0.7799, 0.5158], ["O", 0.0597, 0.1642, 0.7588], ["O", 0.9499, 0.5439, 0.9185], ["Sc", 0.3984, 0.6729, 0.631], ["O", 0.6342, 0.1605, 0.963], ["Sc", 0.0767, 0.0398, 0.7108], ["Sc", 0.1189, 0.2816, 0.6499], ["O", 0.565, 0.0804, 0.7416], ["O", 0.805, 0.4857, 0.7092], ["Sc", 0.9284, 0.4952, 0.8168], ["Sc", 0.573, 0.137, 0.8759], ["O", 0.9415, 0.0701, 0.5208], ["O", 0.0095, 0.387, 0.7753], ["O", 0.8276, 0.632, 0.6444], ["O", 0.6625, 0.2493, 0.7795], ["O", 0.5629, 0.7096, 0.6289], ["O", 0.934, 0.148, 0.8285], ["Sc", 0.0784, 0.7143, 0.7443], ["Sc", 0.5462, 0.6463, 0.8766], ["O", 0.408, 0.182, 0.8796], ["O", 0.2316, 0.6811, 0.6531], ["O", 0.8483, 0.2464, 0.9161], ["Sc", 0.326, 0.2892, 0.8411], ["Sc", 0.1284, 0.0233, 0.8805], ["O", 0.1342, 0.636, 0.4779], ["O", 0.6857, 0.5878, 0.4775], ["Sc", 0.0642, 0.6593, 0.926], ["Sc", 0.0156, 0.7042, 0.5143], ["O", 0.9378, 0.866, 0.8345], ["Sc", 0.7321, 0.3823, 0.7533], ["Sc", 0.7953, 0.6479, 0.7113], ["Sc", 0.2541, 0.8466, 0.6666], ["O", 0.155, 0.58, 0.7201], ["O", 0.6577, 0.2548, 0.5735], ["O", 0.2845, 0.8839, 0.6057], ["Sc", 0.2138, 0.9206, 0.7759], ["O", 0.0631, 0.8088, 0.8955], ["Sc", 0.6559, 0.9032, 0.9033], ["Sc", 0.0544, 0.7265, 0.8407], ["Sc", 0.4203, 0.4135, 0.931], ["O", 0.2034, 0.2115, 0.598], ["O", 0.1668, 0.1857, 0.8703], ["O", 0.4672, 0.3539, 0.8153], ["O", 0.323, 0.4704, 0.7406], ["O", 0.0183, 0.5318, 0.6175], ["Sc", 0.9995, 0.0133, 0.626], ["O", 0.471, 0.5086, 0.8843], ["O", 0.058, 0.872, 0.5139], ["O", 0.8037, 0.9704, 0.7803], ["Sc", 0.7513, 0.4839, 0.5243], ["Sc", 0.5593, 0.4988, 0.6897], ["Sc", 0.3727, 0.0442, 0.8473], ["Sc", 0.8227, 0.6334, 0.899], ["O", 0.7598, 0.8146, 0.6811], ["Sc", 0.1367, 0.5374, 0.657], ["O", 0.8393, 0.4524, 0.5774], ["Sc", 0.7858, 0.8181, 0.8173], ["O", 0.1626, 0.9986, 0.6586], ["O", 0.0497, 0.6016, 0.791], ["O", 0.9628, 0.9272, 0.6756], ["O", 0.9177, 0.7441, 0.9476], ["O", 0.6456, 0.5779, 0.5586], ["O", 0.5017, 0.9719, 0.8908], ["Sc", 0.7326, 0.1156, 0.7532], ["Sc", 0.317, 0.6482, 0.7145], ["O", 0.2841, 0.3825, 0.8892], ["Sc", 0.4418, 0.4961, 0.7837], ["O", 0.8072, 0.4133, 0.959], ["Sc", 0.5326, 0.2722, 0.5347], ["Sc", 0.2668, 0.0539, 0.6171], ["O", 0.2162, 0.7968, 0.725], ["O", 0.3978, 0.2378, 0.7307], ["Sc", 0.9886, 0.2892, 0.726], ["Sc", 0.3353, 0.7261, 0.8119], ["O", 0.8572, 0.7878, 0.5111], ["Sc", 0.0542, 0.2642, 0.8206], ["O", 0.2348, 0.4092, 0.6401], ["O", 0.9011, 0.6433, 0.8469], ["O", 0.0066, 0.1633, 0.6741], ["O", 0.3504, 0.2855, 0.9614], ["Sc", 0.9012, 0.7849, 0.6496], ["Sc", 0.2223, 0.2504, 0.9244], ["Sc", 0.0127, 0.4633, 0.5635], ["O", 0.6882, 0.5521, 0.8849], ["O", 0.772, 0.7258, 0.767], ["O", 0.8022, 0.3144, 0.6353], ["O", 0.8282, 0.2514, 0.7264], ["O", 0.187, 0.4557, 0.5497], ["Sc", 0.2937, 0.5531, 0.8795], ["O", 0.7694, 0.447, 0.8074], ["O", 0.7128, 0.0452, 0.8758], ["Sc", 0.2434, 0.1931, 0.7542], ["O", 0.8042, 0.3276, 0.5121], ["Sc", 0.4973, 0.1595, 0.6869], ["Sc", 0.9115, 0.8712, 0.9066], ["O", 0.9472, 0.5439, 0.5121], ["O", 0.3958, 0.0955, 0.648], ["O", 0.9318, 0.8713, 0.5985]]}, "structure_after_r2scan": {"lattice_angstrom": [[12.219, 0.0, 0.0], [0.0, 12.219, 0.0], [0.0, 0.0, 33.286]], "sites_fractional": [["In", 0.022, 0.0181, 0.4679], ["In", 0.2496, 0.2346, 0.4713], ["In", 0.0112, 0.5019, 0.455], ["In", 0.239, 0.7415, 0.4562], ["In", 0.5289, 0.0352, 0.4481], ["In", 0.7305, 0.2375, 0.4632], ["In", 0.5154, 0.5107, 0.4618], ["In", 0.7489, 0.7217, 0.4627], ["As", 0.1355, 0.3619, 0.4181], ["As", 0.3662, 0.1306, 0.4133], ["As", 0.1231, 0.8847, 0.4152], ["As", 0.3811, 0.6279, 0.4134], ["As", 0.623, 0.3725, 0.4129], ["As", 0.8748, 0.1227, 0.4186], ["As", 0.6341, 0.8692, 0.4175], ["As", 0.8801, 0.624, 0.4101], ["In", 0.9969, 0.2474, 0.3698], ["In", 0.249, 0.9986, 0.3668], ["In", 0.0035, 0.7548, 0.3673], ["In", 0.2521, 0.5001, 0.3693], ["In", 0.5004, 0.2526, 0.3669], ["In", 0.7561, 0.0022, 0.3687], ["In", 0.5009, 0.7525, 0.3675], ["In", 0.7478, 0.4968, 0.3676], ["As", 0.125, 0.125, 0.3212], ["As", 0.375, 0.375, 0.3212], ["As", 0.125, 0.625, 0.3212], ["As", 0.375, 0.875, 0.3212], ["As", 0.625, 0.125, 0.3212], ["As", 0.875, 0.375, 0.3212], ["As", 0.625, 0.625, 0.3212], ["As", 0.875, 0.875, 0.3212], ["In", 0.0, 0.0, 0.2753], ["In", 0.25, 0.25, 0.2753], ["In", 0.0, 0.5, 0.2753], ["In", 0.25, 0.75, 0.2753], ["In", 0.5, 0.0, 0.2753], ["In", 0.75, 0.25, 0.2753], ["In", 0.5, 0.5, 0.2753], ["In", 0.75, 0.75, 0.2753], ["As", 0.125, 0.375, 0.2294], ["As", 0.375, 0.125, 0.2294], ["As", 0.125, 0.875, 0.2294], ["As", 0.375, 0.625, 0.2294], ["As", 0.625, 0.375, 0.2294], ["As", 0.875, 0.125, 0.2294], ["As", 0.625, 0.875, 0.2294], ["As", 0.875, 0.625, 0.2294], ["In", 0.0, 0.25, 0.1835], ["In", 0.25, 0.0, 0.1835], ["In", 0.0, 0.75, 0.1835], ["In", 0.25, 0.5, 0.1835], ["In", 0.5, 0.25, 0.1835], ["In", 0.75, 0.0, 0.1835], ["In", 0.5, 0.75, 0.1835], ["In", 0.75, 0.5, 0.1835], ["As", 0.125, 0.125, 0.1377], ["As", 0.375, 0.375, 0.1377], ["As", 0.125, 0.625, 0.1377], ["As", 0.375, 0.875, 0.1377], ["As", 0.625, 0.125, 0.1377], ["As", 0.875, 0.375, 0.1377], ["As", 0.625, 0.625, 0.1377], ["As", 0.875, 0.875, 0.1377], ["In", 0.9936, 0.0054, 0.0902], ["In", 0.252, 0.2498, 0.0903], ["In", 0.0063, 0.49, 0.0919], ["In", 0.256, 0.7486, 0.0909], ["In", 0.4997, 0.9976, 0.0908], ["In", 0.754, 0.2474, 0.0909], ["In", 0.4983, 0.5038, 0.0914], ["In", 0.742, 0.7552, 0.0907], ["As", 0.1322, 0.3734, 0.0418], ["As", 0.3725, 0.1175, 0.0445], ["As", 0.1308, 0.8835, 0.0483], ["As", 0.3824, 0.6326, 0.0409], ["As", 0.6081, 0.359, 0.0497], ["As", 0.8753, 0.1264, 0.0368], ["As", 0.6172, 0.8788, 0.0396], ["As", 0.865, 0.6126, 0.0509], ["In", 0.0411, 0.2183, 0.9941], ["In", 0.249, 0.9976, 0.9952], ["In", 0.0102, 0.7353, 0.0162], ["In", 0.2351, 0.5262, 0.997], ["In", 0.4813, 0.2439, 0.9943], ["In", 0.7105, 0.032, 0.9931], ["In", 0.4754, 0.7771, 0.9882], ["In", 0.753, 0.4677, 0.0099], ["O", 0.7266, 0.9284, 0.9448], ["O", 0.4561, 0.3214, 0.6674], ["O", 0.5443, 0.3751, 0.9586], ["Sc", 0.0531, 0.1464, 0.5497], ["O", 0.1977, 0.0243, 0.7326], ["O", 0.9496, 0.3718, 0.8521], ["Sc", 0.5006, 0.9251, 0.7834], ["O", 0.942, 0.9981, 0.9024], ["Sc", 0.2369, 0.5855, 0.5321], ["O", 0.1675, 0.3118, 0.7954], ["O", 0.1007, 0.6805, 0.5573], ["O", 0.7423, 0.7859, 0.8821], ["O", 0.3026, 0.1414, 0.8006], ["Sc", 0.7752, 0.1478, 0.6611], ["Sc", 0.9236, 0.3688, 0.9138], ["Sc", 0.8144, 0.8847, 0.7203], ["O", 0.0023, 0.9067, 0.7466], ["O", 0.5941, 0.2853, 0.8802], ["Sc", 0.8401, 0.4463, 0.6443], ["O", 0.3813, 0.5311, 0.5031], ["O", 0.0576, 0.3082, 0.9414], ["Sc", 0.592, 0.4213, 0.8425], ["Sc", 0.2685, 0.3365, 0.5764], ["O", 0.1045, 0.9829, 0.8181], ["Sc", 0.5655, 0.6873, 0.7683], ["Sc", 0.8263, 0.1011, 0.8798], ["O", 0.1583, 0.2605, 0.6989], ["O", 0.5826, 0.8005, 0.8178], ["Sc", 0.9046, 0.9111, 0.5405], ["O", 0.2367, 0.9482, 0.8868], ["O", 0.1531, 0.1105, 0.9639], ["Sc", 0.8029, 0.2535, 0.5747], ["O", 0.311, 0.5287, 0.9425], ["O", 0.9791, 0.2804, 0.5752], ["O", 0.5868, 0.6328, 0.7069], ["Sc", 0.6751, 0.2926, 0.9344], ["O", 0.1274, 0.1351, 0.4945], ["O", 0.0792, 0.0013, 0.5763], ["O", 0.3434, 0.8753, 0.9673], ["O", 0.1453, 0.7514, 0.7991], ["Sc", 0.4654, 0.1923, 0.7771], ["O", 0.5325, 0.8287, 0.7381], ["O", 0.7502, 0.0221, 0.7003], ["Sc", 0.5471, 0.7776, 0.6814], ["O", 0.5375, 0.4298, 0.7429], ["O", 0.3721, 0.7696, 0.6767], ["Sc", 0.6533, 0.6041, 0.6118], ["O", 0.3393, 0.5701, 0.5791], ["O", 0.4417, 0.3512, 0.58], ["O", 0.3732, 0.5387, 0.6727], ["O", 0.5159, 0.7652, 0.9253], ["O", 0.6079, 0.1649, 0.6587], ["Sc", 0.3038, 0.3539, 0.6899], ["O", 0.843, 0.0987, 0.6048], ["O", 0.2617, 0.5363, 0.8149], ["Sc", 0.1394, 0.4683, 0.7726], ["Sc", 0.3594, 0.8486, 0.9065], ["O", 0.3849, 0.6539, 0.7614], ["O", 0.3549, 0.7058, 0.8681], ["O", 0.1094, 0.6306, 0.982], ["Sc", 0.9437, 0.983, 0.7958], ["O", 0.3397, 0.8878, 0.8004], ["O", 0.6138, 0.4642, 0.6366], ["O", 0.4933, 0.0671, 0.8196], ["Sc", 0.4722, 0.4986, 0.5524], ["Sc", 0.1671, 0.8314, 0.5552], ["O", 0.5283, 0.5699, 0.8132], ["O", 0.9806, 0.379, 0.672], ["O", 0.1238, 0.6167, 0.8802], ["Sc", 0.5838, 0.3002, 0.6241], ["O", 0.5879, 0.1533, 0.4854], ["O", 0.5664, 0.3991, 0.5105], ["O", 0.3381, 0.2546, 0.5224], ["O", 0.914, 0.7095, 0.7051], ["O", 0.2716, 0.7626, 0.5162], ["O", 0.022, 0.148, 0.7561], ["O", 0.9116, 0.5374, 0.9173], ["Sc", 0.364, 0.656, 0.6289], ["O", 0.6173, 0.157, 0.9661], ["Sc", 0.0462, 0.0266, 0.7074], ["Sc", 0.0818, 0.2683, 0.6445], ["O", 0.5265, 0.0638, 0.7398], ["O", 0.7683, 0.4678, 0.7065], ["Sc", 0.888, 0.4731, 0.8095], ["Sc", 0.5323, 0.1277, 0.8734], ["O", 0.9237, 0.0615, 0.5183], ["O", 0.9689, 0.3674, 0.771], ["O", 0.7955, 0.6157, 0.6426], ["O", 0.6257, 0.2306, 0.7766], ["O", 0.5268, 0.6944, 0.6269], ["O", 0.9178, 0.1212, 0.8316], ["Sc", 0.0433, 0.7022, 0.7424], ["Sc", 0.5179, 0.6394, 0.8707], ["O", 0.365, 0.1675, 0.8785], ["O", 0.1977, 0.6671, 0.6502], ["O", 0.8212, 0.2366, 0.9096], ["Sc", 0.2877, 0.2771, 0.8381], ["Sc", 0.0913, 0.0246, 0.875], ["O", 0.1191, 0.6251, 0.4771], ["O", 0.6726, 0.5777, 0.4766], ["Sc", 0.0281, 0.6473, 0.9281], ["Sc", 0.9958, 0.6921, 0.5133], ["O", 0.9204, 0.8295, 0.8159], ["Sc", 0.6932, 0.3628, 0.7498], ["Sc", 0.7601, 0.6308, 0.7077], ["Sc", 0.2218, 0.8308, 0.6645], ["O", 0.1202, 0.5678, 0.7181], ["O", 0.6327, 0.2354, 0.5709], ["O", 0.2578, 0.8702, 0.6041], ["Sc", 0.1813, 0.9037, 0.7718], ["O", 0.9644, 0.7551, 0.8899], ["Sc", 0.6216, 0.8935, 0.8989], ["Sc", 0.0176, 0.6989, 0.8364], ["Sc", 0.4074, 0.4017, 0.9268], ["O", 0.1809, 0.1965, 0.5945], ["O", 0.1372, 0.1812, 0.8675], ["O", 0.432, 0.3392, 0.8133], ["O", 0.2861, 0.4544, 0.7387], ["O", 0.9898, 0.5214, 0.6153], ["Sc", 0.9651, 0.9991, 0.6245], ["O", 0.4461, 0.4981, 0.8796], ["O", 0.0431, 0.8589, 0.512], ["O", 0.7754, 0.9623, 0.7763], ["Sc", 0.7315, 0.471, 0.5242], ["Sc", 0.5231, 0.4821, 0.6865], ["Sc", 0.3329, 0.0292, 0.8439], ["Sc", 0.7945, 0.6243, 0.8889], ["O", 0.7229, 0.7959, 0.6777], ["Sc", 0.105, 0.5239, 0.6552], ["O", 0.8149, 0.438, 0.5768], ["Sc", 0.7663, 0.7829, 0.8152], ["O", 0.1282, 0.9792, 0.656], ["O", 0.0167, 0.5805, 0.7891], ["O", 0.9236, 0.9131, 0.6733], ["O", 0.9296, 0.7683, 0.9644], ["O", 0.6218, 0.5665, 0.5567], ["O", 0.465, 0.961, 0.8879], ["Sc", 0.696, 0.0979, 0.7491], ["Sc", 0.2837, 0.6347, 0.7126], ["O", 0.2611, 0.3716, 0.8881], ["Sc", 0.407, 0.4803, 0.7808], ["O", 0.7949, 0.388, 0.9602], ["Sc", 0.5128, 0.2576, 0.5315], ["Sc", 0.2344, 0.0379, 0.6153], ["O", 0.1832, 0.7816, 0.7224], ["O", 0.3614, 0.2244, 0.7284], ["Sc", 0.9516, 0.2707, 0.7211], ["Sc", 0.3004, 0.7107, 0.8101], ["O", 0.8421, 0.7782, 0.5103], ["Sc", 0.0179, 0.25, 0.8167], ["O", 0.2017, 0.3936, 0.637], ["O", 0.8473, 0.6274, 0.8342], ["O", 0.972, 0.1473, 0.6701], ["O", 0.3371, 0.2756, 0.9592], ["Sc", 0.8691, 0.7696, 0.6472], ["Sc", 0.2091, 0.2379, 0.922], ["Sc", 0.9868, 0.4462, 0.563], ["O", 0.6575, 0.5438, 0.8807], ["O", 0.7355, 0.7114, 0.762], ["O", 0.7669, 0.2981, 0.6333], ["O", 0.7908, 0.2309, 0.7225], ["O", 0.161, 0.4356, 0.5468], ["Sc", 0.2672, 0.5424, 0.879], ["O", 0.7289, 0.4259, 0.8039], ["O", 0.675, 0.0398, 0.8754], ["Sc", 0.2079, 0.1793, 0.7511], ["O", 0.7899, 0.3145, 0.5124], ["Sc", 0.4613, 0.1447, 0.6852], ["Sc", 0.8713, 0.859, 0.9213], ["O", 0.9291, 0.53, 0.5109], ["O", 0.3598, 0.0783, 0.6473], ["O", 0.907, 0.8547, 0.5964]]}, "definitions": "The barrier for holes is the channel's valence edge less the insulator's, and that for electrons is the insulator's conduction edge less the channel's. By our own rule, the glass's valence edge passes over one filled level for every 20 anions, which in oxides usually puts it 0.2 to 0.7 eV under the highest, and with nitrogen can put it further. Its conduction edge passes over up to as many empty levels that are spread over fewer than ten atoms.", "run_times": ["r²SCAN and HSE06 on the channel's crystal in our DFT code (8 atoms): 52 s on 16 vCPUs (AMD EPYC).", "melt, quench and vibrations of the glass with PET-MAD, 6 runs (105 atoms): 959 to 2,937 s each on 4 vCPUs (AMD EPYC, Intel Xeon).", "r²SCAN relaxation of the glass in our DFT code, 6 runs (105 atoms): 75 to 466 s each on 16 vCPUs (AMD EPYC, Intel Xeon).", "levels of the glass in our DFT code, once with HSE06 and twice with dielectric-dependent PBE0, 6 runs (105 atoms): 253 to 497 s each on 16 vCPUs (AMD EPYC).", "melt and quench of the insulator on the channel with PET-MAD, 10 runs (260 atoms): 1,104 to 1,432 s each on 16 vCPUs (AMD EPYC).", "r²SCAN relaxation of the stack in our DFT code, 10 runs (260 atoms): 466 to 978 s each on 16 vCPUs (Intel Xeon)."]}